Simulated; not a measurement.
{"formula": "MgZn2(AsO4)2", "space_group": "P2_1/c", "property": "Seebeck coefficient against doping and temperature", "of": {"carriers": "electrons"}, "method": {"name": "Boltzmann equation at a constant relaxation time, on r²SCAN's bands with spin–orbit coupling", "program": "The DFT code and BoltzTraP2 26.3.1", "known_error": "In our only tests with gaps over 1 eV in r²SCAN, on three oxides and TiCoSb, whose gaps reach 2.2 eV, it fell short of all 14 measured coefficients, typically by a third. Our checks add no k-points between the lines that a note describes, so a value can occasionally be off by several times what they show, above all where many bands cross near an edge, as in a supercell."}, "notes": ["Each mass is that of one parabolic band with as many electrons and the same conductivity or Seebeck coefficient.", "The values without an axis are for grains of all orientations side by side. In so low a symmetry the axes are the conductivity's principal ones, which are found anew at each doping and temperature.", "While one sign of carrier conducts, the coefficient depends on how the relaxation time changes with energy, and not on its length. The second set of values has scattering in proportion to the density of states, which in doped crystals missed measurements by more, nearly always falling short, and sometimes had the wrong sign.", "The highest power factor is sought among the dopings of 10¹⁷ to 10²¹ per cm³ that give the coefficient the carriers' own sign, and leave the Fermi level within 0.5 eV of the gap.", "Doping only moves the Fermi level in the static crystal's bands, which is crude at 10²¹ per cm³. Phonon drag and polarons are left out, and whether the crystal can be so doped or so heated isn't calculated.", "The remaining notes are on the crystal's structure and ground state.", "The gap in r²SCAN is typically 20 to 30% too narrow, by our tests."], "structure": {"cell": {"a": 5.296, "b": 8.401, "c": 8.871, "beta": 119.76}, "sites": [["Mg", "2a", 0, 0, 0], ["Zn", "4e", 0.0175, 0.1388, 0.6127], ["As", "4e", 0.3536, 0.6939, 0.3062], ["O", "4e", 0.1762, 0.6278, 0.7436], ["O", "4e", 0.2132, 0.5668, 0.1357], ["O", "4e", 0.2753, 0.6365, 0.4595], ["O", "4e", 0.2847, 0.1982, 0.1155]], "relaxed_in": "r²SCAN", "starting_structure": "a calculated one from the Materials Project"}, "values": {"net_doping_per_cm3": [1e+18, 1e+19, 1e+20, 1e+21], "seebeck_coefficient_microvolt_per_K": {"300 K": [-372, -185, -55, null], "600 K": [-463, -268, -103, null], "900 K": [-516, -320, -142, null]}, "seebeck_coefficient_with_scattering_by_density_of_states_microvolt_per_K": {"300 K": [-327, -145, -33, null], "600 K": [-415, -222, -68, null], "900 K": [-466, -271, -100, null]}, "seebeck_coefficient_by_axis_microvolt_per_K": {"best conducting": {"300 K": [null, null, -55, null], "600 K": [null, -268, -103, null], "900 K": [-516, -320, -142, null]}, "second": {"300 K": [-372, -185, null, null], "600 K": [-462, -268, -103, null], "900 K": [-516, -320, -142, null]}, "third": {"300 K": [-372, -185, -55, null], "600 K": [-463, -269, -104, null], "900 K": [-517, -321, -143, null]}}, "conductivity_over_relaxation_time_1e18_per_ohm_m_s": {"300 K": [0.071, 0.7, 6.6, null], "600 K": [0.069, 0.68, 6.5, null], "900 K": [0.067, 0.66, 6.4, null]}, "conductivity_over_relaxation_time_by_axis_1e18_per_ohm_m_s": {"best conducting": {"300 K": [null, null, 7.1, null], "600 K": [null, 0.73, 6.9, null], "900 K": [0.071, 0.71, 6.8, null]}, "second": {"300 K": [0.069, 0.68, 6.4, null], "600 K": [0.067, 0.66, 6.3, null], "900 K": [0.065, 0.64, 6.2, null]}, "third": {"300 K": [0.068, 0.68, 6.4, null], "600 K": [0.066, 0.66, 6.3, null], "900 K": [0.064, 0.64, 6.2, null]}}, "fermi_level_above_the_conduction_band_bottom_eV": {"300 K": [-0.05, 0.03, 0.19, null], "600 K": [-0.15, -0.02, 0.18, null], "900 K": [-0.27, -0.09, 0.16, null]}, "conductivity_mass_in_electron_masses": {"300 K": [0.4, 0.4, 0.43, null], "600 K": [0.41, 0.41, 0.43, null], "900 K": [0.42, 0.43, 0.44, null]}, "seebeck_mass_in_electron_masses": {"300 K": [0.39, 0.39, 0.4, null], "600 K": [0.39, 0.39, 0.4, null], "900 K": [0.4, 0.4, 0.41, null]}, "highest_power_factor_over_relaxation_time_1e10_W_per_m_K2_s": {"300 K": null, "600 K": 7.1, "900 K": 13}, "doping_at_that_power_factor_per_cm3": {"300 K": null, "600 K": 6e+19, "900 K": 1e+20}, "seebeck_coefficient_at_that_power_factor_microvolt_per_K": {"300 K": null, "600 K": -133, "900 K": -135}, "gap_of_these_bands_eV": 3.57}, "ground_state": {"method": "r²SCAN", "program": "dft", "energy_above_hull_meV_per_atom": 0, "magnetic_order": "none"}, "notes_on_the_results": {"notes": ["The bands have a gap of 3.57 eV, against a gap of 3.58 eV without spin–orbit coupling.", "Within 0.3 eV of their bottom, the conduction bands have minima at Γ (one valley).", "The sums count the calculated bands' states within 1.2 eV of the band edges, with BoltzTraP2's limit on the Fermi function's argument (fd._FD_XMAX) set to 60. For the second set, our script finds the mean squared velocity at each energy in bins of 0.005 meV, on up to eight randomly shifted k-meshes.", "BoltzTraP2 interpolated the bands from 655 k-points that symmetry leaves distinct, and misses further points near the edges by about 1 meV. The crystal's lattice planes lie up to 8.4 Å apart, so each k-point near a band edge was put on a line of 12 across the zone, at right angles to those planes. As a check, the sums were repeated with lines of half as many, and with a Fourier series that is smoother from one line to the next, each time with other random shifts. That changes the given tables of Seebeck coefficients and conductivities by 5% or less, with a coefficient's size taken as at least 86 μV/K and at most 500. Any that it changes by over 5%, or doesn't give, is null, as is an axis's coefficient wherever its conductivity is. So is any mass or power factor that rests on one, or itself changes by over 10%, or whose best doping isn't settled.", "A Seebeck coefficient is also null where the Fermi level would lie over 0.5 eV beyond the gap, which wasn't calculated."]}, "run_times": {"this_property": ["r²SCAN+SOC single point with band energies, 3 runs (26 atoms, 36 k-points): from 34 s (bands at 40 k-points) to 90 s (bands at 182 k-points) on 16 vCPUs, summing to 2.9 min.", "r²SCAN+SOC single point with band energies, 3 runs (26 atoms, 36 k-points): from 4.2 min (bands at 146 k-points) to 14 min (bands at 145 k-points) on 16 vCPUs (Intel Xeon), summing to 24 min.", "BoltzTraP2, band interpolation and Boltzmann transport, 3 runs (26 atoms, 19 bands): from 17 s (655 irreducible k-points) to 20 s (388 irreducible k-points) on 4 vCPUs (Intel Xeon), summing to 57 s.", "BoltzTraP2, band interpolation and search for valleys (26 atoms, 19 bands, 224 irreducible k-points): 4 s on 4 vCPUs (AMD EPYC).", "Together these used 7.1 vCPU-hours."]}}